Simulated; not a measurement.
{"formula": "Sc3Ru3SiP2", "space_group": "P-62m", "property": "orbital make-up of the electronic states", "method": {"name": "r²SCAN, with Löwdin's projections of the states", "program": "our DFT code", "known_error": "In our tests on 61 crystals, our DFT code and VASP agreed within 0.05 eV on a centre and 1 point on a share nine times in ten, but another choice of orbitals often changes a share by 10 to 60% of itself, and typically moves a centre by 0.1 eV, or by 0.3 for an early metal's d and 0.7 for a metal's p."}, "notes": ["Our DFT code projects the states on free atoms' orbitals, made orthogonal by Löwdin's method, and our own script averages over energy, so counts and shares are approximate.", "A shell's centre is the mean energy of the middle 80% of its filled states, over all its element's atoms, and its marks are the means around their 10% and 90% points. Its count includes its share of the bonds, so a formally empty shell has one too.", "Energies are from the Fermi level, and states are counted down to −12 eV, or −17 for Sc 3d, Si 3p and P 3p. A shell may have gaps between its marks, so its centre is a mean and needn't be a level. Weight in a distant band can pull a mark far out, and the centre too.", "Densities of states are of both spins, and are converged to about 5%, except beside narrow peaks and in dips. Those at the Fermi level are averaged over about 0.1 eV, so beside a steep edge they take in its tail.", "The rest of the states lies in shells that aren't named, such as most elements' outer s, or in no orbital, as between the atoms. Most metals' empty p shells aren't projected on, so their neighbours' counts and shares take in part of that weight.", "The d shell of Sc is wide enough to take in part of the neighbours' states, so its weight in the filled states and at the Fermi level can be too high."], "values": {"filled_shells": {"Sc 3d": {"electrons_per_atom": 1.9, "centre_eV": -2.82, "lower_mark_eV": -7.3, "upper_mark_eV": -0.9}, "Ru 4d": {"electrons_per_atom": 7.5, "centre_eV": -2.66, "lower_mark_eV": -5.1, "upper_mark_eV": -1.0}, "Si 3p": {"electrons_per_atom": 2.8, "centre_eV": -4.2, "lower_mark_eV": -5.9, "upper_mark_eV": -1.7}, "P 3p": {"electrons_per_atom": 3.9, "centre_eV": -4.19, "lower_mark_eV": -5.8, "upper_mark_eV": -1.5}}, "states_at_the_fermi_level_per_eV_per_atom": 0.27, "mean_states_per_eV_per_atom_in_ranges_from_the_fermi_level": {"−1.5 to 0 eV": 0.6, "−0.3 to 0 eV": 0.31, "0 to 0.3 eV": 0.28, "0 to 1.5 eV": 0.52}, "shares_at_the_fermi_level_percent": {"Ru 4d": 57, "Sc 3d": 24, "Si 3p": 5, "P 3p": 4, "the rest": 9}, "states_at_the_fermi_level_per_eV_per_atom_of_its_element": {"Sc 3d": 0.2, "Ru 4d": 0.46, "Si 3p": 0.12, "P 3p": 0.05}}, "structure": {"cell": {"a": 6.605, "c": 3.589}, "sites": [["Sc", "3f", 0.4115, 0, 0], ["Ru", "3g", 0.752, 0, 0.5], ["Si", "1a", 0, 0, 0], ["P", "2d", "1/3", "2/3", 0.5]], "relaxed_in": "r²SCAN", "starting_structure": "a calculated one, made by putting other elements into a structure from the Materials Project or the Crystallography Open Database and relaxing it with the learned potential PET-OMat"}, "ground_state": {"method": "r²SCAN", "program": "our DFT code", "energy_above_hull_meV_per_atom": 0, "magnetic_order": "none"}, "notes_on_the_results": {"notes": ["Within 1.5 eV of the Fermi level the density of states, per eV and atom and averaged over about 0.1 eV, is highest (1.18) at −1.30 eV. It stays above half of that from −2.88 to −0.88 eV, which reaches beyond those 1.5 eV. Within 1.5 eV of the Fermi level it is lowest (0.22) at −0.45 eV."]}, "run_times": {"this_property": ["Our DFT code, r²SCAN single point with density of states (9 atoms, 360 k-points, 2,592-point k-mesh for the density of states): 22 s on 16 vCPUs (AMD EPYC)."]}}